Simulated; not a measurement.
{"formula": "Er6CoTe2", "space_group": "Amm2", "property": "plasma frequency and Fermi velocity", "method": {"name": "r²SCAN+rVV10", "program": "Our DFT code and BoltzTraP2 26.3.1", "known_error": "In our tests on 28 metals, its plasma frequencies missed the measured ones by 13% in the median and were mostly too high, most of all in the magnets Fe and FeSn, at 1.7 and 2.6 times the measured."}, "notes": ["BoltzTraP2 interpolated the bands from 596 irreducible k-points. The sums over the Fermi surface are at 300 K, without spin–orbit coupling. The plasma frequency is Drude's, unscreened. All electrons are taken to have one mean free path λ, which isn't calculated. Correlations that make electrons heavier are left out.", "These are the figures of the magnetic order that is given, and can change much with that order.", "The remaining notes are on the crystal's structure and ground state.", "Er is calculated as trivalent, with its 4f electrons held in the core, so their moment and levels are left out. Its PAW file is pslibrary's, regenerated with an added f projector that was set by agreement with VASP.", "r²SCAN+rVV10 can give a metal moments that are too large, or that the real one lacks, and can choose the wrong order."], "caution": "The crystal's structure or ground state is in some doubt; see the notes after the results.", "structure": {"cell": {"a": 3.888, "b": 14.305, "c": 8.11}, "sites": [["Er", "2a", 0, 0, 0], ["Er", "2b", 0.5, 0, 0.379], ["Er", "4d", 0, 0.1999, 0.4098], ["Er", "4e", 0.5, 0.1197, 0.7234], ["Co", "2a", 0, 0, 0.6365], ["Te", "4e", 0.5, 0.1653, 0.1089]], "relaxed_in": "r²SCAN+rVV10", "starting_structure": "a calculated one from the Materials Project"}, "values": {"plasma_frequency_eV": 1.58, "rms_fermi_velocity_1e5_m_per_s": 1.71, "resistivity_times_mean_free_path_1e-16_ohm_m2": 36.8, "lowest_plasma_frequency_eV": 1.18, "highest_plasma_frequency_eV": 2.12, "resistivity_times_mean_free_path_along_best_axis_1e-16_ohm_m2": 21.3, "resistivity_times_mean_free_path_along_worst_axis_1e-16_ohm_m2": 59.0}, "ground_state": {"method": "r²SCAN+rVV10", "program": "our DFT code", "energy_above_hull_meV_per_atom": 10, "magnetic_order_without_4f_moments": "antiferromagnetic", "kind_of_order_is_decided_in_this_method": false}, "notes_on_the_results": {"notes": ["The plasma frequency is 2.12 eV along a, 1.26 along c and 1.18 along b, with a root mean square of 1.58. On their own k-mesh, these sums have 0.82 states per eV and atom at the Fermi level.", "The resistivity times λ is 21.3 × 10⁻¹⁶ Ω m² along a, 56.5 along c and 59.0 along b, with a harmonic mean of 36.8.", "The remaining notes are on the crystal's structure and ground state.", "The crystal's relaxation began in space group P-62m with 9 atoms in the primitive cell, and didn't keep that symmetry.", "The magnetic order is undecided, since the lowest states are too close to rank with confidence.", "A further run with spin–orbit coupling ended with markedly other moments than the ground state's, which may or may not be the coupling's doing.", "Its lanthanide's own metal may have a lower magnetic order or stacking than we have counted, which could raise the energy above the hull slightly."]}, "run_times": {"this_property": ["Our DFT code, r²SCAN+rVV10 single point with band energies, 8 runs (18 atoms, 234 k-points, spin-polarised): from 2.1 min (bands at 42 k-points) to 4.8 min (bands at 298 k-points) on 16 vCPUs (AMD EPYC), summing to 29 min.", "BoltzTraP2, band interpolation and Boltzmann transport, 4 runs (18 atoms, 28 bands): from 3 s (42 irreducible k-points) to 7 s (596 irreducible k-points) on 4 vCPUs (AMD EPYC), summing to 18 s.", "Together these used 7.8 vCPU-hours."]}}